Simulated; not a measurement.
{"formula": "LiMnP2O7", "space_group": "C2", "property": "magnetic ground state among collinear orders", "method": {"name": "r²SCAN+U (U = 1.7 eV on Mn)", "program": "dft", "known_error": "On oxides and halides with a U in our tests, it told rightly whether a magnet has a net moment or is an antiferromagnet in 158 of 184, missed measured ordered moments by 0.3 μB on average, and gave an order to 10 of 11 that really have none. Its competing phases and elements may have used any of our builds. Put on one zero, their energies agreed within 0.13 meV per atom in nine of ten, but about one magnetic run in fifty ended in another state."}, "notes": ["The moments are spins alone, and a site's is that within a sphere whose radius is about 0.4 of its atom's shortest bond.", "A label such as O4 counts that element's sites, in the structure's order.", "In our tests on oxides, the gap in r²SCAN with a U missed measured ones by 0.5 eV on average, and was about as often too wide as too narrow."], "caution": "Some of these results are doubtful; see the notes after them.", "structure": {"cell": {"a": 6.713, "b": 8.026, "c": 4.542, "beta": 107.37}, "sites": [["Li", "2a", 0, 0, 0], ["Mn", "2a", 0, 0.3771, 0], ["P", "4c", 0.1994, 0.7128, 0.4083], ["O", "2b", 0, 0.7751, 0.5], ["O", "4c", 0.1251, 0.1981, 0.284], ["O", "4c", 0.1623, 0.5395, 0.2693], ["O", "4c", 0.2315, 0.8438, 0.1901]], "relaxed_in": "r²SCAN+U (U = 1.7 eV on Mn)", "starting_structure": "a calculated one from the Materials Project"}, "values": {"magnetic_order": "antiferromagnetic", "kind_of_order_is_decided_in_this_method": true, "net_moment_μB_per_formula_unit": 0.0, "site_moments_μB": {"Mn": [3.33, -3.33], "O4": [0.03, -0.03]}, "list_of_orders": [{"order": "the ground state's order (spins opposed in all of the Mn–Mn pairs at 4.54 Å and all at 5.23 Å)", "energy_meV_per_magnetic_atom": -1.5}, {"order": "parallel spins", "energy_meV_per_magnetic_atom": 0}, {"order": "spins opposed in all of the Mn–Mn pairs at 4.54 Å and half at 5.23 Å", "energy_meV_per_magnetic_atom": 1.6}, {"order": "spins opposed in none of the Mn–Mn pairs at 4.54 Å and half at 5.23 Å", "energy_meV_per_magnetic_atom": 1.9}]}, "ground_state": {"method": "r²SCAN+U", "program": "dft", "energy_above_hull_meV_per_atom": 0}, "notes_on_the_results": {"notes": ["By their coarse meshes of k-points, the list's energies can be several meV off.", "Spins are opposed in all of the Mn–Mn pairs at 4.54 Å and in all at 5.23 Å.", "This is the lowest state found from six collinear starts. The list's distances and energies, per Mn, are from rougher runs with fewer k-points, on the structure relaxed from parallel spins. With the full k-points, and relaxed only where that promised a gain, this state lies 1.5 meV per Mn below parallel spins. Relaxing this order promised next to no gain, so its structure is the one to which the parallel start relaxed. The list leaves out further states, from +4.4 up.", "The electrons with a U may settle in several states, and this is the lowest that a search found in this cell."]}}